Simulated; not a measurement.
{"formula": "Sr2YIrO6", "space_group": "Fm-3m", "property": "band gap", "method": {"name": "HSE06, without phonons or spin–orbit coupling", "program": "dft", "known_error": "In our one test on a magnet of a 4d or 5d metal HSE06's gap was about 2 eV wider than the measured one, and in 44 magnetic insulators of 3d metals it missed by 0.7 eV on average."}, "notes": ["The least direct gap is taken within one spin.", "HSE06's band edges were sought on its k-mesh, at points where the ground state's bands lie at or near their edges, and where its own levels pointed to a narrower gap. So a place that symmetry doesn't fix is usually taken from those bands, and is only rough.", "HSE06 with spin–orbit coupling isn't set up here for magnets.", "Spin–orbit coupling, which is left out, may change this gap.", "Coordinates of k are in the reciprocal axes of the conventional cell.", "The remaining notes are on the crystal's structure and ground state.", "Without a U, r²SCAN can turn an insulating oxide or halide with moments into a metal.", "The magnetic orders were compared without spin–orbit coupling, which is strong on Ir, and can change which is lowest.", "r²SCAN can give a metal moments that are too large, or that the real one lacks, and can choose the wrong order."], "caution": "Some of these results are doubtful; see the notes after them.", "structure": {"cell": {"a": 8.234}, "sites": [["Sr", "8c", 0.25, 0.25, 0.25], ["Y", "4a", 0, 0, 0], ["Ir", "4b", 0.5, 0.5, 0.5], ["O", "24e", 0.2641, 0, 0]], "relaxed_in": "r²SCAN", "starting_structure": "a calculated one from the Open Quantum Materials Database"}, "values": {"band_gap_eV": 0.66, "gap_type": "indirect", "valence_top_at": "W", "conduction_bottom_at": "Γ", "least_direct_gap_eV": 1.29, "least_direct_gap_at": "near k = (0.4, 0.4, 0)", "band_gap_with_spin_orbit_eV": null}, "ground_state": {"method": "r²SCAN", "program": "dft", "energy_above_hull_meV_per_atom": 33, "band_gap_eV": 0.0, "band_gap_with_spin_orbit_eV": 0.0, "magnetic_order": "ferromagnetic"}, "notes_on_the_results": {"notes": ["Both edges belong to the minority spin.", "HSE06's state is the lower of two that were found with the d or f orbitals filled differently, by 18 meV per atom.", "HSE06 can hold up moments and open a false gap in a compound of a 4d or 5d metal that is really a metal, as many ruthenates and molybdates are.", "The structure was relaxed as a metal's, since r²SCAN leaves it no gap.", "The remaining notes are on the crystal's structure and ground state.", "The crystal lies 33 meV per atom above another structure of this formula, one from the Materials Project in space group P2_1/c.", "The Ir ions lie on a symmetry axis and, by a rough count from the net moment, may have their d level partly filled. Uniform strains that split it led to no clearly lower state, but no run started from a Jahn–Teller distortion that alternates from ion to ion. So r²SCAN could have missed a gap that needs such a distortion, or an order of the orbitals or charges.", "Spin–orbit coupling takes the ground state's density of states at the Fermi level from 0.28 to 0.22 per eV per atom.", "By the formula's charges, its Ir has four 5d electrons, and in an octahedron spin–orbit coupling usually leaves such an ion with no moment (J = 0). So the real crystal may well have no moments on Ir, and no order of them. In our tests K₂OsBr₆ and Ba₂YIrO₆ kept their moments even with the coupling, though both are really non-magnetic (Warzanowski et al., doi:10.1103/PhysRevB.108.125120, 2023; and Hammerath et al., arXiv:1707.06027, 2017)."]}, "run_times": {"this_property": ["HSE06 single point with band energies, 2 runs (10 atoms, 5×5×5 k-mesh, bands at 4 k-points, spin-polarised): 24 to 35 s each on 16 vCPUs (AMD EPYC).", "PBEsol+U single point, 3 runs (10 atoms, 16 k-points, spin-polarised): 4 to 21 s each on 4 vCPUs (Intel Xeon), summing to 33 s.", "PBEsol+U search for the lowest filling of the orbitals (10 atoms, 16 k-points, spin-polarised, light settings): 80 s on 4 vCPUs (Intel Xeon).", "PBEsol+U single point (10 atoms, 16 k-points, spin-polarised): 7 s on 4 vCPUs (Intel Xeon).", "Together these used 24 vCPU-minutes."]}}